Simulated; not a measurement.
{"formula": "Sc2Ni3Ge", "space_group": "P6_3/mmc", "property": "electric field gradients and quadrupole couplings", "method": {"name": "r²SCAN", "program": "our DFT code", "known_error": "In our tests on 74 crystals, 83 quadrupole couplings of various elements lay typically 10% from the measured ones, and within 25% four times in five, though small ones can be far off."}, "notes": ["The gradients are for atoms at rest. Vzz is the tensor's principal value of largest size. A coupling is the size of eQVzz/h, for the isotope's tabulated quadrupole moment Q (Stone, IAEA, INDC(NDS)-0833, 2021).", "The gradient at Ni is less sure than the known error says. In our repeats of gradients over 0.3 × 10²¹ V/m² that passed our other checks, our DFT code's and VASP's sizes differed by over a quarter at 17 of 48 sites of Ni and 12 of 44 of Ir, against 4% of all others."], "caution": "Some of these results are doubtful; see the notes after them.", "structure": {"cell": {"a": 4.992, "c": 7.799}, "sites": [["Sc", "4f", "1/3", "2/3", 0.0607], ["Ni", "6h", 0.8298, 0.6596, 0.25], ["Ge", "2a", 0, 0, 0]], "relaxed_in": "r²SCAN", "starting_structure": "a calculated one from the Alexandria database"}, "values": {"sites": {"Sc": {"Vzz_1e21_V_per_m2": -0.6, "asymmetry": 0.0, "Vzz_axis": "along c (towards a neighbouring Sc)", "isotope": "45Sc", "quadrupole_coupling_size_MHz": 3.17, "highest_NQR_line_MHz": 0.678}, "Ni": {"Vzz_1e21_V_per_m2": -1.65, "asymmetry": 0.81, "isotope": "61Ni", "quadrupole_coupling_size_MHz": 6.47, "highest_NQR_line_MHz": 3.58}, "Ge": {"Vzz_1e21_V_per_m2": -1.03, "asymmetry": 0.0, "isotope": "73Ge", "quadrupole_coupling_size_MHz": 4.9, "highest_NQR_line_MHz": 0.817}}}, "ground_state": {"method": "r²SCAN", "program": "our DFT code", "energy_above_hull_meV_per_atom": 9, "magnetic_order": "none"}, "notes_on_the_results": {"notes": ["At Ni and Ge, a coarser mesh of k-points may change the gradient by up to a quarter, or by 0.04 × 10²¹ V/m² where it is small.", "Where the asymmetry is near 1, Vzz's sign and axis say little."]}, "run_times": {"this_property": ["Our DFT code, r²SCAN single point with electric field gradients (12 atoms, 1,352 k-points): 14 s on 16 vCPUs (AMD EPYC).", "Our DFT code, r²SCAN single point with electric field gradients (12 atoms, 700 k-points): 22 s on 4 vCPUs (AMD EPYC).", "Together these used 5.2 vCPU-minutes."]}}